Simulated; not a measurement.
{"material": "amorphous SiO₂/largely crystalline HfO₂ with an oxide layer of 75% Li and 25% Ba", "family": "dipole layers between amorphous silica and largely crystalline hafnia", "design": {"dopant": "Li", "codopant": "Ba", "share": 25}, "added_cations_1e14_per_cm2": {"Ba": 1.81, "Li": 5.44}, "method": "Learned potentials made this structure. NEP89 quenched the two films, and PET-MAD relaxed them, and then, with every mass set to 25 u, melted the middle of the stack at 5000 K, held it at 3200 K for 4.5 ps, cooled it to 1400 K in 9 ps and then to 100 K, and relaxed it. r²SCAN at 500 eV (PAW, Γ point, dipole correction) then relaxed it for up to 12 steps, towards 0.12 eV/Å. Atoms tagged 0 stayed where the potentials put them, and those tagged 2 moved as one body. The undoped stacks' and crystalline oxides' values were calculated beforehand in the DFT code, with the same PAW files. A threshold shift is the vacuum step of a blank, which is the same stack with a layer of HfO₂, less this stack's.", "check_against_measurements": "This method missed its check: for six elements, differences between mean shifts were 0.32 V off, where 0.25 was allowed and predicting no change gives 0.44. That supports a large change's direction, and not its size. The other quantities are unchecked. No measured shift was compared for Ba. No measured shift was compared for Li.", "limits": "There is no silicon channel, gate metal or fixed charge, and the layer was put at the interface by hand. The potentials have no explicit long-range electrostatics. PET-MAD's energies favour large dipoles more than r²SCAN's do, so it probably exaggerates differences between layers. The slab's free faces can set its gap. The melt's height is fixed by an assumed volume for each oxide, which the added thickness mostly repeats.", "note": "This is one small glass. Its step scatters from glass to glass by 0.6 to 1.2 V, depending on the layer, so only the mean of many is a prediction. A state's shares are as the DFT code divides it among the atoms, and another division would give other shares.", "zero_of_the_shifts": "The blank only adds HfO₂ to HfO₂, which should shift nothing, yet its vacuum step lies 0.26 ± 0.05 V from that of the stack with no layer, for an unknown cause. So the zero of these shifts is unsure by about that much, and those from the blank were mostly more negative than the measured ones.", "threshold_shift_of_all_cells_V": {"mean": -1.077, "standard_error": 0.077, "cells": 126, "mean_from_the_stack_with_no_layer": -0.805}, "r2SCAN": {"vacuum_step_hafnia_less_silica_eV": -0.054, "slab_gap_eV": 4.159, "highest_filled_state_shares": {"O": 0.95, "Si": 0.0, "Hf": 0.05, "Ba": 0.0, "Li": 0.0}, "lowest_empty_state_shares": {"O": 0.61, "Si": 0.06, "Hf": 0.22, "Ba": 0.04, "Li": 0.07}, "threshold_shift_V": -1.569, "largest_force_left_eV_per_angstrom": 0.081, "dopants": {"Ba": {"effective_coordination_number": 5.45, "oxygen_bond_angstrom": 2.726, "share_of_its_oxygens_on_Si": 0.5, "share_of_its_oxygens_on_Hf": 0.67}, "Li": {"effective_coordination_number": 2.65, "oxygen_bond_angstrom": 1.934, "share_of_its_oxygens_on_Si": 0.53, "share_of_its_oxygens_on_Hf": 0.6}}, "Si_O_Si_bridges": 42, "oxygens_on_one_Si": 12, "O_O_bonds": 0}, "structure_from_the_learned_potentials": {"cell_angstrom": [10.5, 10.5, 28.0], "elements": "O Si O Si O O O Si Si Si Si O O O O O O O Si O O O O O O O O Si Si O O O Si Si Si Si O O O O O Si O Si Si O O Si O O O Si Si Si O O Si O O O O O O O O O O Si Si O O Si O O O O Hf O Hf O Hf O O O O O O O Hf O O O O Hf O Hf Hf Hf Hf Hf O O O O O O O O Hf Hf O O O O O O O O Hf Hf O O Hf O Hf O O Hf O Hf O Hf O O Hf O Hf O Hf Hf O Hf O O O O Ba Ba O Li Li Li Li Li O Li O", "tags": "1110001101110111100011001101110100101100111100011110000000010000010000011221121111111212211212212211222212111121112221121222222221121121221211221111111111111", "positions_angstrom": [[10.318, 3.09, 10.892], [1.829, 3.679, 14.183], [6.538, 2.684, 9.738], [8.991, 2.382, 6.29], [5.299, 9.043, 7.189], [9.316, 6.219, 5.204], [2.759, 1.795, 10.49], [9.621, 1.634, 11.231], [4.609, 7.704, 7.772], [10.435, 6.827, 12.246], [6.1, 2.666, 11.313], [2.021, 9.832, 10.015], [9.418, 9.768, 7.551], [0.195, 0.396, 11.395], [6.946, 5.644, 9.664], [0.765, 8.331, 12.02], [4.259, 5.206, 9.555], [3.86, 3.095, 8.077], [1.38, 1.75, 6.648], [6.755, 5.609, 5.196], [8.92, 6.717, 11.804], [4.917, 7.661, 9.36], [10.026, 8.776, 5.202], [5.055, 3.831, 5.937], [7.028, 3.768, 12.155], [8.704, 1.209, 9.936], [8.08, 2.36, 7.643], [5.437, 6.238, 10.051], [0.407, 4.521, 10.358], [9.597, 5.21, 9.581], [10.437, 7.407, 7.401], [8.842, 1.601, 12.613], [5.292, 5.45, 5.87], [2.692, 6.386, 6.22], [2.558, 0.735, 9.325], [8.342, 5.941, 8.829], [5.462, 6.537, 11.605], [1.775, 4.273, 9.514], [0.071, 2.704, 6.562], [8.96, 0.892, 5.585], [0.051, 6.745, 13.865], [3.261, 2.236, 11.965], [0.786, 5.631, 11.495], [0.666, 9.466, 10.842], [9.948, 10.167, 6.053], [8.339, 5.241, 7.388], [8.464, 3.611, 5.37], [7.488, 1.604, 8.944], [7.236, 9.283, 12.445], [2.202, 3.261, 12.642], [6.17, 1.162, 11.801], [4.161, 2.634, 6.555], [5.199, 0.071, 7.704], [8.218, 5.172, 5.77], [0.951, 0.298, 6.05], [2.693, 2.35, 5.883], [10.4, 7.28, 5.77], [2.547, 5.174, 7.314], [3.906, 0.121, 8.682], [10.204, 8.726, 9.808], [8.208, 7.57, 8.67], [5.4, 6.366, 7.236], [3.919, 6.022, 5.186], [6.625, 0.3, 8.411], [1.715, 1.569, 8.212], [4.576, 3.225, 11.593], [4.995, 1.237, 6.577], [9.597, 8.398, 8.401], [3.162, 4.442, 8.641], [3.12, 7.67, 7.114], [1.366, 6.71, 5.369], [6.847, 3.882, 13.849], [4.071, 7.577, 15.293], [1.804, 9.638, 22.81], [1.805, 6.14, 22.814], [9.994, 7.207, 16.51], [4.291, 4.27, 18.585], [1.802, 2.638, 22.81], [7.336, 0.435, 13.385], [0.292, 6.268, 19.179], [9.776, 0.762, 18.611], [2.683, 10.235, 15.292], [0.354, 0.88, 16.877], [3.627, 1.01, 12.859], [2.646, 5.058, 14.474], [4.209, 4.39, 20.8], [5.574, 10.204, 14.459], [9.458, 4.396, 20.799], [2.954, 7.889, 22.385], [5.704, 9.672, 19.22], [10.062, 4.312, 16.89], [9.462, 7.888, 20.801], [2.443, 4.818, 18.109], [2.951, 0.888, 22.382], [6.729, 0.891, 20.997], [2.262, 1.165, 16.631], [0.368, 9.638, 21.28], [5.619, 6.14, 21.284], [6.281, 7.776, 18.634], [9.659, 7.796, 18.41], [9.455, 0.895, 20.797], [1.484, 4.39, 20.996], [9.495, 9.642, 22.748], [9.493, 2.642, 22.75], [5.265, 6.13, 19.116], [9.496, 6.14, 22.756], [3.247, 2.267, 18.024], [0.387, 9.508, 19.106], [7.348, 10.477, 16.708], [9.76, 5.468, 15.257], [6.733, 4.391, 20.994], [5.463, 0.726, 16.845], [5.489, 2.69, 19.186], [5.522, 4.857, 13.943], [4.205, 0.89, 20.8], [7.056, 6.14, 22.813], [4.246, 9.641, 22.758], [8.522, 9.547, 18.088], [4.304, 5.643, 15.279], [8.2, 0.89, 22.382], [0.262, 3.974, 14.356], [4.246, 6.137, 22.753], [8.205, 7.889, 22.384], [1.488, 7.889, 20.994], [2.951, 4.388, 22.384], [7.052, 2.642, 22.811], [6.736, 7.888, 20.996], [5.615, 2.641, 21.284], [7.054, 9.638, 22.811], [4.634, 0.901, 18.671], [0.27, 2.528, 19.154], [5.616, 9.639, 21.285], [6.171, 8.6, 16.827], [8.413, 10.422, 15.078], [0.366, 2.64, 21.281], [8.055, 4.737, 14.529], [8.203, 4.39, 22.383], [1.48, 0.889, 20.993], [0.609, 4.422, 18.523], [0.368, 6.141, 21.284], [3.27, 10.076, 17.795], [4.45, 9.437, 15.882], [4.211, 7.895, 20.803], [4.242, 2.639, 22.752], [7.965, 6.878, 18.564], [2.36, 2.558, 15.221], [0.253, 9.22, 14.789], [4.715, 9.354, 11.913], [4.981, 4.721, 16.813], [8.058, 5.138, 11.354], [2.31, 8.937, 19.046], [4.56, 5.03, 12.303], [4.76, 1.478, 14.32], [7.357, 7.549, 12.098], [6.578, 2.385, 14.343], [9.501, 2.501, 16.246], [8.309, 1.546, 17.52]]}, "structure_after_r2SCAN": {"cell_angstrom": [10.5, 10.5, 28.0], "elements": "O Si O Si O O O Si Si Si Si O O O O O O O Si O O O O O O O O Si Si O O O Si Si Si Si O O O O O Si O Si Si O O Si O O O Si Si Si O O Si O O O O O O O O O O Si Si O O Si O O O O Hf O Hf O Hf O O O O O O O Hf O O O O Hf O Hf Hf Hf Hf Hf O O O O O O O O Hf Hf O O O O O O O O Hf Hf O O Hf O Hf O O Hf O Hf O Hf O O Hf O Hf O Hf Hf O Hf O O O O Ba Ba O Li Li Li Li Li O Li O", "tags": "1110001101110111100011001101110100101100111100011110000000010000010000011221121111111212211212212211222212111121112221121222222221121121221211221111111111111", "positions_angstrom": [[10.307, 3.082, 10.901], [1.937, 3.592, 14.244], [6.56, 2.66, 9.775], [8.991, 2.382, 6.29], [5.299, 9.043, 7.189], [9.316, 6.219, 5.204], [2.784, 1.799, 10.487], [9.626, 1.614, 11.241], [4.609, 7.704, 7.772], [10.43, 6.79, 12.289], [6.15, 2.606, 11.363], [2.034, 9.817, 10.024], [9.418, 9.768, 7.551], [0.215, 0.39, 11.362], [6.945, 5.638, 9.656], [0.74, 8.307, 12.041], [4.261, 5.196, 9.55], [3.86, 3.095, 8.077], [1.38, 1.75, 6.648], [6.755, 5.609, 5.196], [8.919, 6.685, 11.83], [4.916, 7.644, 9.361], [10.026, 8.776, 5.202], [5.055, 3.831, 5.937], [7.081, 3.711, 12.195], [8.722, 1.194, 9.929], [8.08, 2.36, 7.643], [5.438, 6.219, 10.057], [0.404, 4.511, 10.366], [9.598, 5.209, 9.578], [10.437, 7.407, 7.401], [8.862, 1.543, 12.63], [5.292, 5.45, 5.87], [2.692, 6.386, 6.22], [2.559, 0.729, 9.336], [8.342, 5.941, 8.829], [5.465, 6.501, 11.615], [1.771, 4.272, 9.509], [0.071, 2.704, 6.562], [8.96, 0.892, 5.585], [0.05, 6.673, 13.902], [3.301, 2.192, 11.974], [0.786, 5.616, 11.504], [0.676, 9.441, 10.856], [9.948, 10.167, 6.053], [8.339, 5.241, 7.388], [8.464, 3.611, 5.37], [7.499, 1.597, 8.953], [7.282, 9.222, 12.499], [2.254, 3.199, 12.684], [6.223, 1.093, 11.827], [4.161, 2.634, 6.555], [5.199, 0.071, 7.704], [8.218, 5.172, 5.77], [0.951, 0.298, 6.05], [2.693, 2.35, 5.883], [10.4, 7.28, 5.77], [2.547, 5.174, 7.314], [3.906, 0.121, 8.682], [10.232, 8.706, 9.798], [8.208, 7.57, 8.67], [5.4, 6.366, 7.236], [3.919, 6.022, 5.186], [6.625, 0.3, 8.411], [1.715, 1.569, 8.212], [4.626, 3.173, 11.637], [4.995, 1.237, 6.577], [9.597, 8.398, 8.401], [3.162, 4.442, 8.641], [3.12, 7.67, 7.114], [1.366, 6.71, 5.369], [6.923, 3.805, 13.898], [4.158, 7.461, 15.446], [1.91, 9.445, 22.914], [1.911, 5.948, 22.918], [10.121, 7.056, 16.604], [4.389, 4.086, 18.683], [1.908, 2.445, 22.915], [7.376, 0.361, 13.46], [0.388, 6.088, 19.281], [9.893, 0.58, 18.727], [2.791, 10.135, 15.353], [0.464, 0.729, 16.972], [3.647, 0.935, 12.836], [2.789, 4.949, 14.534], [4.315, 4.198, 20.905], [5.604, 10.12, 14.483], [9.564, 4.203, 20.904], [3.06, 7.696, 22.49], [5.806, 9.495, 19.314], [10.174, 4.167, 16.97], [9.568, 7.695, 20.905], [2.531, 4.626, 18.243], [3.057, 0.696, 22.487], [6.836, 0.698, 21.101], [2.36, 1.055, 16.697], [0.474, 9.446, 21.385], [5.725, 5.947, 21.389], [6.359, 7.594, 18.725], [9.771, 7.611, 18.525], [9.561, 0.702, 20.902], [1.59, 4.198, 21.1], [9.601, 9.45, 22.853], [9.599, 2.45, 22.854], [5.369, 5.936, 19.207], [9.603, 5.947, 22.86], [3.369, 2.11, 18.098], [0.503, 9.324, 19.209], [7.477, 10.301, 16.825], [9.852, 5.344, 15.344], [6.84, 4.199, 21.099], [5.602, 0.543, 16.957], [5.592, 2.504, 19.286], [5.647, 4.841, 14.009], [4.311, 0.697, 20.904], [7.162, 5.947, 22.918], [4.352, 9.448, 22.862], [8.678, 9.371, 18.156], [4.422, 5.534, 15.389], [8.306, 0.698, 22.486], [0.383, 3.929, 14.415], [4.352, 5.945, 22.858], [8.311, 7.696, 22.489], [1.595, 7.697, 21.099], [3.057, 4.195, 22.489], [7.158, 2.449, 22.916], [6.842, 7.696, 21.1], [5.721, 2.448, 21.388], [7.161, 9.446, 22.915], [4.734, 0.732, 18.775], [0.379, 2.342, 19.253], [5.723, 9.446, 21.39], [6.284, 8.436, 16.91], [8.472, 10.334, 15.138], [0.472, 2.448, 21.386], [8.158, 4.598, 14.599], [8.309, 4.198, 22.488], [1.586, 0.697, 21.098], [0.691, 4.242, 18.635], [0.474, 5.948, 21.389], [3.363, 9.94, 17.851], [4.554, 9.334, 15.971], [4.317, 7.703, 20.908], [4.348, 2.447, 22.857], [8.058, 6.731, 18.656], [2.448, 2.448, 15.267], [0.337, 9.097, 14.936], [4.764, 9.312, 11.937], [5.054, 4.552, 16.896], [8.072, 5.1, 11.369], [2.399, 8.791, 19.106], [4.646, 4.982, 12.392], [4.76, 1.375, 14.332], [7.35, 7.47, 12.227], [6.584, 2.309, 14.356], [9.529, 2.364, 16.443], [8.405, 1.367, 17.671]]}, "run_times": ["melt and quench of 2 cells with the learned potential PET-MAD, 64 runs (157 atoms): 1,957 to 4,808 s each on 4 vCPUs (AMD EPYC, Intel Xeon).", "r²SCAN relaxation, 126 runs (157 atoms): 85 to 944 s each on 16 vCPUs (AMD EPYC, Intel Xeon).", "HSE06 single point, 4 runs (157 atoms): 383 to 562 s each on 16 vCPUs (AMD EPYC)."]}